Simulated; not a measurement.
{"material": "amorphous SiO₂/largely crystalline HfO₂ with an oxide layer of 50% W and 50% Zr", "family": "dipole layers between amorphous silica and largely crystalline hafnia", "design": {"dopant": "W", "codopant": "Zr", "share": 50}, "added_cations_1e14_per_cm2": {"W": 3.63, "Zr": 3.63}, "method": "Learned potentials made this structure. NEP89 quenched the two films, and PET-MAD relaxed them, and then, with every mass set to 25 u, melted the middle of the stack at 5000 K, held it at 3200 K for 4.5 ps, cooled it to 1400 K in 9 ps and then to 100 K, and relaxed it. r²SCAN at 500 eV (PAW, Γ point, dipole correction) then relaxed it for up to 12 steps, towards 0.12 eV/Å. Atoms tagged 0 stayed where the potentials put them, and those tagged 2 moved as one body. The undoped stacks' and crystalline oxides' values were calculated beforehand in the DFT code, with the same PAW files. A threshold shift is the vacuum step of a blank, which is the same stack with a layer of HfO₂, less this stack's.", "check_against_measurements": "This method missed its check: for six elements, differences between mean shifts were 0.32 V off, where 0.25 was allowed and predicting no change gives 0.44. That supports a large change's direction, and not its size. The other quantities are unchecked. No measured shift was compared for W. No measured shift was compared for Zr.", "limits": "There is no silicon channel, gate metal or fixed charge, and the layer was put at the interface by hand. The potentials have no explicit long-range electrostatics. PET-MAD's energies favour large dipoles more than r²SCAN's do, so it probably exaggerates differences between layers. The slab's free faces can set its gap. The melt's height is fixed by an assumed volume for each oxide, which the added thickness mostly repeats.", "note": "This is one small glass. Its step scatters from glass to glass by 0.6 to 1.2 V, depending on the layer, so only the mean of many is a prediction. A state's shares are as the DFT code divides it among the atoms, and another division would give other shares.", "zero_of_the_shifts": "The blank only adds HfO₂ to HfO₂, which should shift nothing, yet its vacuum step lies 0.26 ± 0.05 V from that of the stack with no layer, for an unknown cause. So the zero of these shifts is unsure by about that much, and those from the blank were mostly more negative than the measured ones. This layer's mean shift is negative from the blank and positive from the stack with no layer, so the calculation doesn't show which way it moves a threshold.", "threshold_shift_of_all_cells_V": {"mean": -0.053, "standard_error": 0.065, "cells": 128, "mean_from_the_stack_with_no_layer": 0.211}, "r2SCAN": {"vacuum_step_hafnia_less_silica_eV": -1.456, "slab_gap_eV": 2.589, "highest_filled_state_shares": {"O": 0.95, "Si": 0.0, "Hf": 0.04, "W": 0.0, "Zr": 0.01}, "lowest_empty_state_shares": {"O": 0.39, "Si": 0.0, "Hf": 0.03, "W": 0.57, "Zr": 0.01}, "threshold_shift_V": 0.365, "largest_force_left_eV_per_angstrom": 0.078, "dopants": {"W": {"effective_coordination_number": 4.41, "oxygen_bond_angstrom": 1.829, "share_of_its_oxygens_on_Si": 0.06, "share_of_its_oxygens_on_Hf": 0.65}, "Zr": {"effective_coordination_number": 5.14, "oxygen_bond_angstrom": 2.065, "share_of_its_oxygens_on_Si": 0.14, "share_of_its_oxygens_on_Hf": 0.71}}, "Si_O_Si_bridges": 46, "oxygens_on_one_Si": 4, "O_O_bonds": 0}, "structure_from_the_learned_potentials": {"cell_angstrom": [10.5, 10.5, 30.0], "elements": "O O O Si O O Si Si O O O O O O Si O O Si Si O O O Si O O Si Si Si Si O O O Si Si O O O O O O O O O Si O Si O O O O O O Si Si Si O Si O Si O Si O O Si O Si Si O O O O O O O Hf Hf O O O Hf O O O Hf O Hf Hf O O O O Hf O Hf O O Hf O Hf O Hf O O Hf O Hf O O O O O O Hf O O O O Hf Hf Hf O O O O O Hf O Hf O O O Hf Hf Hf O O Hf O Hf O O O O O W O O O O O Zr O O O W O W O O O Zr O W O O Zr Zr O O O O O", "tags": "0101010001001100011110011111000000101000011100110011001110000000111100112121111221111222211111112111122221221222211122112221111212112112212211211111111111111111111111111111", "positions_angstrom": [[1.491, 1.993, 8.737], [2.686, 3.718, 10.374], [9.067, 2.102, 5.231], [4.925, 8.89, 11.853], [9.126, 8.83, 7.389], [8.508, 4.73, 15.588], [10.117, 4.784, 8.113], [3.852, 3.66, 6.4], [1.049, 8.034, 7.456], [3.719, 9.989, 11.893], [8.272, 7.332, 5.389], [5.706, 0.946, 7.958], [7.434, 2.223, 9.642], [0.422, 10.064, 9.018], [5.2, 6.271, 7.015], [8.322, 10.027, 5.194], [3.523, 3.583, 7.96], [0.726, 0.967, 9.74], [3.175, 3.673, 11.894], [0.831, 5.463, 11.515], [8.652, 9.015, 11.686], [2.605, 4.09, 5.488], [10.39, 8.672, 8.392], [1.649, 0.787, 11.073], [8.927, 6.35, 11.546], [8.561, 2.278, 10.847], [7.586, 10.168, 11.366], [9.786, 5.011, 11.195], [1.323, 4.971, 5.862], [8.034, 4.657, 5.585], [4.728, 7.453, 6.009], [4.507, 6.543, 8.462], [7.152, 0.854, 8.709], [3.943, 8.838, 6.305], [2.49, 7.289, 10.12], [4.949, 4.838, 6.31], [9.916, 4.672, 9.642], [9.481, 3.463, 7.409], [6.614, 1.457, 5.512], [8.233, 0.871, 7.49], [0.058, 4.29, 5.123], [7.34, 10.136, 9.742], [1.937, 3.478, 12.995], [3.784, 7.803, 9.191], [1.112, 4.947, 7.491], [1.286, 8.006, 5.843], [9.893, 1.702, 10.17], [3.79, 1.448, 9.821], [4.82, 10.1, 5.878], [6.773, 6.34, 7.276], [8.947, 3.666, 11.658], [9.817, 7.751, 9.572], [9.26, 3.594, 5.792], [5.319, 1.043, 6.368], [2.912, 2.679, 9.14], [4.975, 7.777, 13.012], [3.258, 0.882, 11.278], [9.29, 6.03, 7.474], [9.034, 8.709, 5.764], [0.013, 8.662, 5.115], [8.076, 6.075, 6.392], [2.578, 8.879, 5.455], [1.52, 6.485, 5.366], [8.101, 0.973, 5.868], [6.234, 9.804, 12.118], [1.663, 6.902, 11.526], [9.56, 7.817, 11.167], [0.532, 8.036, 11.785], [3.565, 8.89, 7.884], [4.25, 2.17, 5.972], [3.779, 2.137, 12.271], [8.063, 1.129, 11.894], [6.876, 5.39, 24.179], [8.185, 7.28, 20.012], [4.164, 5.627, 24.278], [4.23, 9.443, 20.368], [6.075, 5.373, 14.331], [7.659, 2.128, 19.118], [4.183, 4.813, 12.3], [4.281, 1.724, 24.318], [8.188, 0.275, 24.32], [0.304, 10.317, 21.08], [7.147, 4.363, 20.91], [9.524, 8.884, 20.575], [6.52, 6.955, 16.536], [6.946, 7.317, 23.492], [1.382, 3.583, 22.709], [5.243, 7.34, 24.711], [10.462, 3.507, 24.298], [2.803, 5.759, 18.803], [7.871, 5.181, 18.369], [9.776, 5.312, 17.239], [1.023, 1.781, 19.238], [6.806, 0.326, 18.903], [8.29, 1.357, 21.947], [0.025, 5.709, 19.052], [9.539, 9.097, 24.114], [3.47, 4.367, 14.98], [4.116, 5.634, 20.408], [0.086, 8.517, 18.791], [6.431, 3.711, 19.028], [8.005, 8.075, 24.885], [8.291, 6.2, 22.347], [9.154, 5.127, 23.872], [5.671, 1.974, 22.885], [3.116, 2.517, 19.731], [2.695, 2.133, 23.236], [4.874, 5.414, 22.464], [8.68, 10.375, 19.491], [2.31, 5.039, 23.715], [2.959, 0.016, 24.478], [8.463, 9.03, 22.403], [6.366, 3.895, 22.73], [9.276, 7.116, 16.76], [3.24, 9.385, 22.168], [2.835, 8.504, 18.92], [10.238, 6.787, 24.358], [4.154, 8.954, 23.948], [6.774, 9.085, 16.11], [3.16, 8.678, 16.92], [4.612, 3.674, 24.793], [5.472, 0.034, 24.438], [7.999, 3.314, 23.777], [3.226, 0.76, 20.52], [2.592, 6.744, 21.241], [9.15, 5.444, 20.614], [5.356, 5.478, 18.736], [9.366, 1.819, 23.655], [0.108, 7.233, 21.129], [0.186, 0.369, 24.265], [5.183, 7.511, 20.123], [6.7, 7.022, 18.787], [6.808, 0.134, 22.812], [1.438, 7.103, 19.559], [9.619, 3.538, 20.358], [2.857, 7.367, 24.174], [1.668, 0.237, 22.745], [1.077, 5.392, 16.428], [1.274, 6.844, 22.966], [5.779, 8.788, 22.545], [0.323, 1.929, 22.178], [10.496, 5.087, 22.291], [0.816, 8.813, 23.081], [6.015, 0.004, 20.703], [0.864, 2.039, 17.428], [2.24, 0.786, 13.989], [7.151, 8.894, 18.029], [4.256, 1.922, 15.387], [2.345, 3.884, 20.944], [8.536, 9.433, 15.54], [4.053, 6.144, 13.822], [0.044, 0.534, 16.998], [5.004, 2.005, 18.306], [10.032, 3.167, 17.457], [6.84, 5.222, 15.893], [2.827, 0.426, 17.102], [4.582, 0.879, 16.865], [3.669, 6.874, 16.053], [6.506, 0.568, 16.735], [4.7, 9.617, 15.84], [2.889, 5.044, 16.806], [1.412, 2.634, 15.633], [2.645, 2.401, 14.353], [6.047, 3.907, 16.77], [4.84, 8.36, 10.304], [10.094, 8.904, 16.82], [9.6, 1.611, 20.367], [4.822, 9.995, 18.398], [2.571, 3.11, 17.789], [1.401, 8.614, 16.153], [2.504, 6.85, 12.879], [4.782, 3.596, 20.305]]}, "structure_after_r2SCAN": {"cell_angstrom": [10.5, 10.5, 30.0], "elements": "O O O Si O O Si Si O O O O O O Si O O Si Si O O O Si O O Si Si Si Si O O O Si Si O O O O O O O O O Si O Si O O O O O O Si Si Si O Si O Si O Si O O Si O Si Si O O O O O O O Hf Hf O O O Hf O O O Hf O Hf Hf O O O O Hf O Hf O O Hf O Hf O Hf O O Hf O Hf O O O O O O Hf O O O O Hf Hf Hf O O O O O Hf O Hf O O O Hf Hf Hf O O Hf O Hf O O O O O W O O O O O Zr O O O W O W O O O Zr O W O O Zr Zr O O O O O", "tags": "0101010001001100011110011111000000101000011100110011001110000000111100112121111221111222211111112111122221221222211122112221111212112112212211211111111111111111111111111111", "positions_angstrom": [[1.491, 1.993, 8.737], [2.633, 3.744, 10.337], [9.067, 2.102, 5.231], [4.902, 8.923, 11.873], [9.126, 8.83, 7.389], [8.391, 4.749, 15.492], [10.117, 4.784, 8.113], [3.852, 3.66, 6.4], [1.049, 8.034, 7.456], [3.721, 10.045, 11.907], [8.272, 7.332, 5.389], [5.706, 0.946, 7.958], [7.43, 2.225, 9.64], [0.424, 10.061, 9.019], [5.2, 6.271, 7.015], [8.322, 10.027, 5.194], [3.523, 3.583, 7.96], [0.722, 0.969, 9.733], [3.096, 3.728, 11.861], [0.829, 5.511, 11.512], [8.618, 9.01, 11.687], [2.605, 4.09, 5.488], [10.39, 8.672, 8.392], [1.646, 0.798, 11.061], [8.918, 6.354, 11.544], [8.561, 2.283, 10.842], [7.573, 10.179, 11.367], [9.79, 5.024, 11.192], [1.323, 4.971, 5.862], [8.034, 4.657, 5.585], [4.728, 7.453, 6.009], [4.507, 6.543, 8.462], [7.152, 0.854, 8.709], [3.943, 8.838, 6.305], [2.466, 7.318, 10.095], [4.949, 4.838, 6.31], [9.938, 4.679, 9.645], [9.481, 3.463, 7.409], [6.614, 1.457, 5.512], [8.233, 0.871, 7.49], [0.058, 4.29, 5.123], [7.332, 10.14, 9.744], [1.831, 3.512, 12.921], [3.781, 7.808, 9.188], [1.112, 4.947, 7.491], [1.286, 8.006, 5.843], [9.884, 1.695, 10.162], [3.798, 1.48, 9.827], [4.82, 10.1, 5.878], [6.773, 6.34, 7.276], [8.963, 3.67, 11.648], [9.801, 7.752, 9.566], [9.26, 3.594, 5.792], [5.319, 1.043, 6.368], [2.903, 2.689, 9.134], [4.954, 7.845, 13.068], [3.248, 0.928, 11.281], [9.29, 6.03, 7.474], [9.034, 8.709, 5.764], [0.013, 8.662, 5.115], [8.076, 6.075, 6.392], [2.578, 8.879, 5.455], [1.52, 6.485, 5.366], [8.101, 0.973, 5.868], [6.218, 9.832, 12.12], [1.639, 6.96, 11.501], [9.534, 7.824, 11.158], [0.501, 8.082, 11.762], [3.565, 8.89, 7.884], [4.25, 2.17, 5.972], [3.728, 2.208, 12.258], [8.063, 1.135, 11.89], [6.672, 5.433, 24.082], [7.995, 7.32, 19.895], [3.96, 5.67, 24.182], [4.044, 9.477, 20.281], [5.967, 5.35, 14.222], [7.459, 2.154, 19.041], [4.062, 4.9, 12.264], [4.076, 1.767, 24.221], [7.984, 0.318, 24.224], [0.102, 10.363, 20.984], [6.949, 4.42, 20.81], [9.326, 8.926, 20.485], [6.386, 6.964, 16.402], [6.741, 7.36, 23.395], [1.178, 3.626, 22.612], [5.038, 7.383, 24.614], [10.258, 3.55, 24.201], [2.615, 5.808, 18.728], [7.69, 5.221, 18.255], [9.631, 5.341, 17.147], [0.848, 1.814, 19.147], [6.631, 0.342, 18.8], [8.085, 1.394, 21.846], [-0.166, 5.744, 18.971], [9.334, 9.14, 24.017], [3.327, 4.418, 14.927], [3.944, 5.695, 20.312], [-0.1, 8.554, 18.716], [6.247, 3.745, 18.924], [7.8, 8.118, 24.788], [8.087, 6.243, 22.25], [8.95, 5.17, 23.775], [5.467, 2.017, 22.788], [2.934, 2.559, 19.645], [2.49, 2.176, 23.139], [4.67, 5.457, 22.367], [8.508, 10.401, 19.359], [2.106, 5.082, 23.618], [2.755, 0.059, 24.381], [8.259, 9.074, 22.306], [6.162, 3.938, 22.633], [9.142, 7.144, 16.687], [3.036, 9.427, 22.067], [2.649, 8.549, 18.853], [10.033, 6.83, 24.261], [3.949, 8.997, 23.851], [6.594, 9.108, 15.97], [3.004, 8.747, 16.865], [4.407, 3.717, 24.696], [5.268, 0.078, 24.341], [7.795, 3.357, 23.68], [3.063, 0.803, 20.42], [2.404, 6.78, 21.151], [8.946, 5.484, 20.524], [5.162, 5.509, 18.608], [9.161, 1.862, 23.558], [-0.088, 7.28, 21.041], [-0.018, 0.412, 24.168], [5.008, 7.543, 20.013], [6.525, 7.056, 18.666], [6.604, 0.177, 22.715], [1.241, 7.142, 19.476], [9.414, 3.58, 20.253], [2.653, 7.41, 24.077], [1.463, 0.28, 22.648], [0.938, 5.443, 16.358], [1.07, 6.888, 22.87], [5.574, 8.831, 22.448], [0.112, 1.977, 22.081], [10.291, 5.126, 22.192], [0.612, 8.856, 22.984], [5.839, 0.024, 20.597], [0.697, 2.09, 17.343], [2.114, 0.848, 13.891], [6.969, 8.91, 17.892], [4.131, 1.978, 15.279], [2.148, 3.909, 20.853], [8.368, 9.462, 15.445], [3.967, 6.201, 13.818], [-0.074, 0.57, 16.897], [4.829, 2.039, 18.204], [9.834, 3.182, 17.374], [6.716, 5.221, 15.793], [2.679, 0.476, 17.011], [4.434, 0.925, 16.756], [3.538, 6.925, 16.005], [6.341, 0.593, 16.634], [4.524, 9.67, 15.734], [2.751, 5.108, 16.755], [1.232, 2.677, 15.538], [2.506, 2.452, 14.301], [5.917, 3.913, 16.675], [4.81, 8.359, 10.334], [9.91, 8.95, 16.748], [9.401, 1.652, 20.271], [4.653, 10.007, 18.29], [2.399, 3.157, 17.707], [1.238, 8.64, 16.132], [2.469, 6.969, 12.862], [4.595, 3.651, 20.199]]}, "run_times": ["melt and quench of 2 cells with the learned potential PET-MAD, 64 runs (172 atoms): 2,809 to 6,011 s each on 4 vCPUs (AMD EPYC, Intel Xeon).", "r²SCAN relaxation, 128 runs (172 atoms): 131 to 934 s each on 16 vCPUs (AMD EPYC, Intel Xeon).", "HSE06 single point, 4 runs (172 atoms): 763 to 1,164 s each on 16 vCPUs (Intel Xeon)."]}